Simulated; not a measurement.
{"formula": "TeSe", "space_group": "P2_12_12_1", "property": "Bader charges", "method": {"name": "r²SCAN+rVV10, with Bader's analysis of the density", "program": "our DFT code", "known_error": "In our tests on over 100 crystals, our DFT code's and VASP's mean charges of an element differed by 0.01 e in the median, and by about 0.3 e at most, in perchlorates, where our DFT code's match a calculation with all the electrons."}, "notes": ["Sites are numbered by element in the order of the structure's list, and are given only where an element's atoms differ by 0.05 e or more.", "A Bader charge is not an oxidation state: in a salt it's usually smaller, and in an alloy it also counts how the atoms share the space.", "Our own script averages the atoms' charges, and gives any maximum of the density on a bond between two like atoms of a non-metal or metalloid to those atoms.", "The values leave out spin–orbit coupling.", "The remaining notes are on the crystal's structure and ground state.", "Without spin–orbit coupling, a narrow gap in r²SCAN+rVV10 of a compound of Sb, Te, Hg or Tl can be too wide as well as too narrow."], "structure": {"cell": {"a": 6.695, "b": 7.568, "c": 11.015}, "sites": [["Te", "4a", 0.2242, 0.0316, 0.396], ["Te", "4a", 0.2333, 0.6391, 0.1926], ["Se", "4a", 0.0915, 0.5733, 0.5513], ["Se", "4a", 0.1206, 0.0679, 0.6167]], "relaxed_in": "r²SCAN+rVV10", "starting_structure": "a calculated one from the Alexandria database"}, "values": {"mean_charges_e": {"Te": 0.35, "Se": -0.35}, "charges_of_unlike_sites_e": {"Se1": -0.38, "Se2": -0.33}, "mean_basin_volumes_Å3": {"Te": 36.1, "Se": 33.6}}, "ground_state": {"method": "r²SCAN+rVV10", "program": "our DFT code", "energy_above_hull_meV_per_atom": 83, "magnetic_order": "none"}, "notes_on_the_results": {"notes": ["The remaining notes are on the crystal's structure and ground state.", "Another structure of this formula, one from the Materials Project in space group P1, lies 81 meV per atom below the crystal."]}, "run_times": {"this_property": ["Our DFT code, r²SCAN+rVV10 single point with Bader charges (16 atoms, 72 k-points): 25 s on 16 vCPUs (AMD EPYC)."]}}